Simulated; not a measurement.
{"formula": "PrCo2B2C", "space_group": "I4/mmm", "property": "surface energy and work function", "of": {"face": "(1 0 1)", "termination": "half a plane of C, with B at 0.50 Å beneath it as cut"}, "method": {"name": "r²SCAN on a slab", "program": "our DFT code"}, "notes": ["The cut leaves half of one plane on each side, and a face that ends in a whole plane can have very different values.", "The slab is bare and stoichiometric. A learned potential (PET-OMat) chose its cut and starting positions, from which r²SCAN relaxed it.", "The remaining notes are on the crystal's structure and ground state.", "Pr is calculated as trivalent, with its 4f electrons held in the core, so their moment and levels are left out. Its PAW file is pslibrary's, regenerated with an added f projector that was set by agreement with VASP.", "r²SCAN puts the magnetic metals Cr, Fe and Co too low in energy beside many of their compounds, so one that has been made can seem unstable, most of all where that element is among its competing phases.", "r²SCAN can give a metal moments that are too large, or that the real one lacks, and can choose the wrong order."], "caution": "Some of these results are doubtful; see the notes after them.", "structure": {"cell": {"a": 3.657, "c": 10.328}, "sites": [["Pr", "2a", 0, 0, 0], ["Co", "4d", 0, 0.5, 0.25], ["B", "4e", 0, 0, 0.3542], ["C", "2b", 0, 0, 0.5]], "relaxed_in": "r²SCAN", "starting_structure": "a calculated one from the Materials Project", "slab": {"atoms": 36, "thickness_A": 10.3, "surface_cell": {"a": 3.66, "b": 10.96, "gamma": 90.0}}}, "values": {"surface_energy_J_per_m2": null, "work_function_eV": null}, "ground_state": {"method": "r²SCAN", "program": "our DFT code", "energy_above_hull_meV_per_atom": 86, "magnetic_order_without_4f_moments": "antiferromagnetic"}, "notes_on_the_results": {"notes": ["The slab, or the cell that it's set against, may not have kept the crystal's state of spins and orbitals. So its figures are unreliable, and none is given as a value.", "The cut breaks 10.0 Co–B (2.12 Å), 10.0 Co–Co (2.59 Å), 10.0 Pr–C (2.59 Å), 10.0 Pr–Co (3.16 Å), 5.0 B–C (1.51 Å) and 5.0 Pr–Pr (3.66 Å) bonds per nm², besides 20.0 Pr–B (2.99 Å) contacts, for the two new faces together."], "on_the_method": {"known_error": "None applies, since it gives no value."}}, "run_times": {"this_property": ["The learned potential PET-OMat, first guess at the structure, which DFT may not use (12 atoms): 9 s on 4 vCPUs (Intel Xeon).", "The learned potential PET-OMat, screening and relaxations of candidate slabs, 3 runs (at most 96 atoms): from 60 s (1 face) to 4.4 min (12 faces) on 16 vCPUs, summing to 7.0 min.", "Our DFT code, r²SCAN relaxation in a fixed cell, 7 runs (spin-polarised, cell with vacuum): from 36 s (24 atoms, 100 k-points, 5 steps) to 9.1 min (48 atoms, 50 k-points, 8 steps) on 16 vCPUs (AMD EPYC), summing to 36 min.", "Our DFT code, r²SCAN single point, 11 runs (spin-polarised): from 21 s (12 atoms, 1,575 k-points) to 13 min (48 atoms, 120 k-points, cell with vacuum) on 16 vCPUs (AMD EPYC), summing to 30 min.", "Together these used 19 vCPU-hours.", "These runs were for 6 cuts of its faces together."]}}